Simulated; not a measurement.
{"formula": "TaFe2B", "space_group": "Cmcm", "property": "electric field gradients and quadrupole couplings", "method": {"name": "r²SCAN", "program": "dft", "known_error": "In our tests on 74 crystals, none a known magnet or with a U, 83 quadrupole couplings lay typically 10% from the measured ones, but small ones can be far off, and in four salts with nearly degenerate d orbitals Fe's Mössbauer splittings were mostly 1.6 to 3 times too large."}, "notes": ["The gradients are for atoms at rest. Vzz is the tensor's principal value of largest size. A coupling is the size of eQVzz/h, for the isotope's tabulated quadrupole moment Q (Stone, IAEA, INDC(NDS)-0833, 2021).", "Spin–orbit coupling is left out, which can move the gradients at and beside Ta. In our tests it moved some heavy elements' by next to nothing, and Bi's in Bi₂Se₃ by over half.", "The gradients are those of the magnetic state, whose order, uneven filling of the orbitals or slight distortion can give a site a gradient or an asymmetry that the structure's symmetry forbids. Where it makes a site's atoms differ, the largest is given. An NQR line leaves out the hyperfine field of that order, which would split it.", "The remaining notes are on the crystal's structure and ground state.", "r²SCAN puts the magnetic metals Cr, Fe and Co too low in energy beside many of their compounds, so one that has been made can seem unstable, most of all where that element is among its competing phases.", "r²SCAN can give a metal moments that are too large, or that the real one lacks, and can choose the wrong order."], "caution": "Some of these results are doubtful; see the notes after them.", "values": {"sites": {"Ta": {"Vzz_1e21_V_per_m2": 8.66, "asymmetry": 0.88, "isotope": "181Ta", "quadrupole_coupling_size_MHz": 664, "highest_NQR_line_MHz": 130}, "Fe": {"Vzz_1e21_V_per_m2": 1.94, "asymmetry": 0.91}, "B": {"Vzz_1e21_V_per_m2": -0.09, "asymmetry": 0.97, "Vzz_axis": "along c", "isotope": "11B", "quadrupole_coupling_size_MHz": 0.086, "highest_NQR_line_MHz": 0.049}}}, "structure": {"cell": {"a": 3.074, "b": 8.764, "c": 6.569}, "sites": [["Ta", "4c", 0, 0.0544, 0.25], ["Fe", "8f", 0, 0.3487, 0.0537], ["B", "4c", 0, 0.7699, 0.25]], "relaxed_in": "r²SCAN", "starting_structure": "a calculated one from the Alexandria database"}, "ground_state": {"method": "r²SCAN", "program": "dft", "energy_above_hull_meV_per_atom": 89, "magnetic_order": "antiferromagnetic"}, "notes_on_the_results": {"notes": ["By Löwdin's projections, B's p orbital along the axis of Vzz holds 1.00 electrons, and the two across it 0.96 each on average. These counts move charge from anions to cations, so they compare only between sites with like neighbours, and to about 0.03 electron. In our tests an imbalance of under 0.2 electron followed the gradient poorly.", "At Ta and Fe, a coarser mesh of k-points may change the gradient by up to a quarter, or by 0.04 × 10²¹ V/m² where it is small.", "Where the asymmetry is near 1, Vzz's sign and axis say little.", "The remaining notes are on the crystal's structure and ground state.", "Against the structure on which the magnetic orders were first compared, the lowest one's relaxation strains the crystal by up to 1.4% and shifts atoms by up to 0.06 Å."]}, "run_times": {"this_property": ["r²SCAN single point with electric field gradients, 2 runs (16 atoms, spin-polarised): 22 s (480 k-points) and 48 s (1,050 k-points) on 16 vCPUs (AMD EPYC).", "r²SCAN single point (16 atoms, 480 k-points, spin-polarised): 29 s on 16 vCPUs (AMD EPYC).", "Together these used 26 vCPU-minutes."]}}